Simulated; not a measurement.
{"formula": "BaTe2", "space_group": "Pnma", "property": "surface energy and band edges", "of": {"face": "(0 0 1)", "terminations": ["Te, with Te at 1.04 Å beneath it as cut", "Ba, with Te at 0.12 Å beneath it as cut"]}, "method": {"name": "r²SCAN+rVV10 on a slab, with HSE06 for the band edges that are marked so", "program": "dft", "known_error": "In our tests on ten faces, ionisation energies were on average 0.4 eV off in HSE06 and 0.8 in r²SCAN, and up to 1.1 and 1.7 too low (MgO), and seven faces' affinities 0.3 and 0.4 eV off on average, and up to 0.9 and 1.2; the surface energy is untested."}, "notes": ["The cut breaks 15.9 Ba–Te (3.59 to 3.65 Å) and 5.3 Te–Te (3.41 Å) bonds per nm², for the two new faces together.", "The slab's two sides differ, so its energy and stress are their means, and any pair of numbers is in the order of the terminations.", "The slab is bare and stoichiometric. A learned potential (PET-OMat) chose its cut and starting positions, from which r²SCAN+rVV10 relaxed it, with its middle held. A reconstruction may have been missed.", "The remaining notes are on the crystal's structure and ground state.", "Without spin–orbit coupling, a narrow gap in r²SCAN+rVV10 of a compound of Sb, Te, Hg or Tl can be too wide as well as too narrow.", "With spin–orbit coupling a gap in r²SCAN+rVV10 is usually too narrow, so it needn't be nearer the real one than the gap without."], "caution": "The crystal's structure or ground state is in some doubt; see the notes after the results.", "values": {"mean_surface_energy_J_per_m2": 0.53, "ionisation_energy_eV": [5.4, 4.02], "electron_affinity_eV": [4.7, 3.32], "ionisation_energy_hse06_eV": [5.49, 4.15], "electron_affinity_hse06_eV": [4.59, 3.24], "mean_tensile_surface_stress_averaged_over_directions_N_per_m": 0.6, "outer_atoms_move_out_from_slab_middle_A": [{"Te": -0.04}, {"Ba": -0.16}]}, "structure": {"cell": {"a": 8.28, "b": 4.543, "c": 11.625}, "sites": [["Ba", "4c", 0.1851, 0.25, 0.1484], ["Te", "4c", 0.1018, 0.25, 0.455], ["Te", "4c", 0.1359, 0.25, 0.8416]], "relaxed_in": "r²SCAN+rVV10", "starting_structure": "a calculated one from the Alexandria database", "slab": {"atoms": 24, "thickness_A": 23.2, "surface_cell": {"a": 4.54, "b": 8.28, "gamma": 90.0}}}, "ground_state": {"method": "r²SCAN+rVV10", "program": "dft", "energy_above_hull_meV_per_atom": 6, "magnetic_order": "none"}, "notes_on_the_results": {"notes": ["The values leave out spin–orbit coupling, which takes the crystal's gap from 0.70 to 0.58 eV, and can move both band edges.", "Another cut of this face gives 0.59 J/m².", "The remaining notes are on the crystal's structure and ground state.", "The crystal lies 6 meV per atom above another structure of this formula, one from the Materials Project in space group I4/mcm."]}, "run_times": {"this_property": ["The learned potential PET-OMat, first guess at the structure, which DFT may not use (12 atoms): 12 s on 4 vCPUs (AMD EPYC).", "The learned potential PET-OMat, screening and relaxations of candidate slabs, 3 runs (at most 128 atoms): from 30 s (1 face) to 5.2 min (13 faces) on 16 vCPUs (AMD EPYC), summing to 6.5 min.", "r²SCAN+rVV10 relaxation in a fixed cell, 8 runs (cell with vacuum): from 19 s (12 atoms, 15 k-points, 6 steps) to 7.7 min (72 atoms, 12 k-points, 8 steps) on 16 vCPUs, summing to 14 min.", "r²SCAN+rVV10 single point, 8 runs: from 38 s (24 atoms, 28 k-points, cell with vacuum) to 3.0 min (72 atoms, 25 k-points, cell with vacuum) on 16 vCPUs (Intel Xeon), summing to 10 min.", "r²SCAN+rVV10 single point, 6 runs (12 atoms): from 13 s (8 k-points, cell with vacuum) to 37 s (28 k-points, cell with vacuum) on 4 vCPUs (Intel Xeon), summing to 2.1 min.", "HSE06 single point with band energies (12 atoms, 54 k-points, bands at 3 k-points): 45 s on 32 vCPUs (Intel Xeon).", "r²SCAN+rVV10 single point with band energies, 2 runs (12 atoms, bands at 1 k-point): 12 s (54 k-points) and 13 s (48 k-points) on 4 vCPUs (Intel Xeon).", "r²SCAN+rVV10 single point with band energies, 2 runs (24 atoms, 28 k-points, bands at 22 k-points, cell with vacuum): 63 s to 1.8 min each on 16 vCPUs (Intel Xeon).", "HSE06 single point, 3 runs (cell with vacuum): from 44 s (12 atoms, 8 k-points) to 5.4 min (48 atoms, 4 k-points) on 16 vCPUs (Intel Xeon), summing to 7.0 min.", "Together these used 11 vCPU-hours.", "These runs were for 4 cuts of its faces together."]}}